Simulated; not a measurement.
{"title": "Cl₂ breaking its Cl–Cl bond, on bare Co(0001)", "sort": "an etchant's dissociation", "process": "chemical etching, by neutral molecules or atoms in a vacuum, with no ions, light or solvent", "equation": "the surface + Cl₂(g) → 2 Cl (each on 3 Co)", "notation": "A star marks an atom that is bound to the rest of the solid, a dot a dangling bond, and (g) one molecule or atom in the gas.", "surface": "bare Co(0001).", "molecules": ["Cl₂, chlorine"], "series": [{"series": "A molecule breaks one of its bonds on a bare surface (the surface: bare Co(0001))", "what_changes": "the etchant", "here": "Cl₂"}, {"series": "A molecule breaks one of its bonds on a bare surface (the etchant: Cl₂)", "what_changes": "the surface and its site", "here": "bare Co(0001)"}], "method": {"slab": "The slab was cut from the bulk crystal, with 4 atomic layers. The lowest 2 are held at the bulk's places. For this record DFT relaxed all but the 32 held atoms of the slab's 64 (Co₆₄), in a periodic cell of 9.85 by 9.85 Å at 120° (0.84 nm²) that is 22.5 Å high.", "dft": "Plane-wave PAW DFT, with a cutoff of 510 eV (around which the plane waves fade out), a 3×3 mesh of k-points shifted from Γ by 0.5 and 0.5 of a step, Gaussian smearing of 0.2 eV and a dipole correction. Each gas is one molecule in a box, at the same cutoff. Structures were converged on r²SCAN+rVV10's own forces, to 0.03 eV/Å unless a doubt says otherwise, by our optimiser, in which a learned potential only chooses the next point. Each energy is then a single point with a search for lower electronic states, magnetic ones included. That search keeps the metal's magnetic order.", "search": "Paths were searched with the potential PET-OMat (PET-OMat-S 1.0, learned from PBE with spin), with D3(BJ) added. From 2 choices of reacting atoms it relaxed 80 poses with the bonds half made, tried to climb from 16 of them to saddles, and drove the bonds from 10 other starts, and found 10 paths, repeats included. The choices were of these sorts: with only Cl drawn to Co; with Cl drawn to Co and Cl to Co. One of the lowest paths was then tried in DFT. A lower path, or another reaction altogether, may exist. Any barrier between the gas and the path's start wasn't searched for in DFT. Beside those counts, a second search from 36 new starts, with another learned potential, offered DFT no further path. The lowest product was sought from poses of the whole gas, and then by 350 relaxations in another learned potential, with the fragments set down at random sites or as in like cases' products. DFT relaxed 4 of the forms that those searches gave. The times that are listed leave out those searches' runs on the potentials.", "zero_point_terms": "They are harmonic, from the vibrations of 4 atoms at and around the reacting bonds, with all the others held."}, "known_errors": ["This sort of step hasn't been checked against measurements. Where 17 saddles from the same search were set against experiments, mostly for small molecules on silicon and metals, r²SCAN+rVV10's energy from the gas was off by 0.38 eV on average (70% of their mean size), and too low in 16. In a related check of 14 measured bonds of H, O, Cl and I atoms to metals, r²SCAN+rVV10 overbound by a mean 12% (28% in the four with a halogen), where RPBE erred by 5%.", "In a random 44 steps with a whole barrier, a harder search from another seed moved that by a mean 0.04 eV (3%), and lowered no highest saddle by over 0.05 eV, but in two it found only a barrier 0.3 or 0.5 eV (5 or 48%) higher. Of eight with a partial or stray path, it lowered one by 1.05 eV (75% of those barriers' mean). Of 11 with no barrier, it gave a saddle in one. ", "Energies are electronic ones, extrapolated to no smearing, with no zero-point, thermal or entropy terms and no spin–orbit coupling. They hold for this slab and coverage, and the slab's size wasn't varied for this case."], "reacting_bonds": {"mechanism_searched": "One Cl–Cl bond parts. The halves were drawn towards open atoms of the surface, but are free to end anywhere, or to part further.", "site_and_mechanism": "with Cl drawn to Co and Cl to Co", "bonds_to_break": ["Cl65–Cl66"], "pairs_that_the_search_drew_together": ["Co49–Cl65", "Co50–Cl66"]}, "outcome": "No barrier was found along this path. DFT followed it downhill to the reacted state. It starts 0.29 eV below the reactants apart, with the gas's nearest atom 3.5 Å from one of the surface's. The lowest product found is another form of 2 Cl (each on 3 Co).", "values": [{"quantity": "barrier from the path's start to its end", "definition": "No saddle was found, in r²SCAN+rVV10. The other methods didn't test that.", "eV": {"r²SCAN+rVV10": 0.0}}, {"quantity": "reaction energy", "definition": "The energy of the path's end less that of the reactants apart. It's negative where the step releases energy. The product is the minimum in which this path ends, and may not be the lowest.", "eV": {"r²SCAN+rVV10": -5.27, "rev-vdW-DF2": -4.66, "RPBE": -3.69}, "zero_point_term_to_add_eV": {"r²SCAN+rVV10": 0.03}}, {"quantity": "reaction energy to the lowest product found", "definition": "The energy of the same bond's splitting, to the lowest product of a separate search over sites and conformers, which a learned potential proposed and DFT relaxed. No path to that product was calculated. This case's series take this value. In it Cl65 is bonded to Co49, Co61 and Co50; Cl66 is bonded to Co53, Co52 and Co56.", "eV": {"r²SCAN+rVV10": -5.38, "rev-vdW-DF2": -4.69, "RPBE": -3.73}}], "states": {"about": "All of these are r²SCAN+rVV10's, unless a key names another method. An atom's number is its place in the cell, and a bonded neighbour is any atom within about 1.3 times the sum of the covalent radii, which at a saddle can be a mere contact. Energies count from the surface before the step, with any arriving gas far away. Atoms' moments are Hirshfeld's. Where a molecule has no bound empty level, its LUMO is a state of its box. A d band's centre is taken from 10 eV below the Fermi level to 5 eV above. The dipole is the whole cell's, and is positive where its positive end is on top.", "in_order": [{"state": "the surface before the step", "is": "a minimum", "bonded_neighbours_Å": {"Co49": "9 Co at 2.39 to 2.46", "Co50": "9 Co at 2.39 to 2.46"}, "bader_charges_e": {"Co49": -0.02, "Co50": -0.02}, "moments_muB": {"cell": 114.57, "Co49": 1.8, "Co50": 1.8}, "work_function_eV": 5.11, "d_band_centres_from_the_fermi_level_eV": {"Co49": -1.72, "Co50": -1.72}, "cell's_moment_by_method_muB": {"r²SCAN+rVV10": 114.6, "rev-vdW-DF2": 106.6, "RPBE": 107.5}, "dipole_e_Å": 0.02}, {"state": "the arriving gas", "is": "a molecule of Cl₂", "lengths_Å": {"Cl65–Cl66": 1.99}, "bonded_neighbours_Å": {"Cl65": "Cl66 1.99", "Cl66": "Cl65 1.99"}, "bader_charges_e": {"Cl65": 0.0, "Cl66": 0.0}, "homo_lumo_gap_eV": {"r²SCAN+rVV10": 3.47}}, {"state": "the path's start", "is": "no minimum, but the point from which DFT's free relaxation began, as the potential's search placed it", "energy_eV": -0.29, "lengths_Å": {"Cl65–Cl66": 2.01, "Co49–Cl65": 4.15, "Co50–Cl66": 3.54}}, {"state": "the path's end", "is": "a minimum", "energy_eV": -5.27, "lengths_Å": {"Cl65–Cl66": 3.79, "Co49–Cl65": 2.34, "Co50–Cl66": 2.34}, "bonded_neighbours_Å": {"Co49": "Cl65 2.34, 9 Co at 2.41 to 2.54", "Co50": "Cl66 2.34, 9 Co at 2.40 to 2.54", "Cl65": "Co53 2.33, Co54 2.34, Co49 2.34", "Cl66": "Co61 2.33, Co62 2.33, Co50 2.34"}, "bader_charges_e": {"Co49": 0.15, "Co50": 0.14, "Cl65": -0.56, "Cl66": -0.55, "sum over the atoms from the gas": -1.11}, "moments_muB": {"cell": 115.18, "Co49": 1.82, "Co50": 1.79, "Cl65": 0.09, "Cl66": 0.08}, "work_function_eV": 5.07, "dipole_e_Å": 0.04, "other_bonds_since_the_reactants": "Co53–Cl65, Co54–Cl65, Co61–Cl66 and Co62–Cl66 formed"}]}, "structures": {"about": "Positions in Å of the reacting groups and the atoms that hold them, with the vacuum along +z. The minima and saddles are r²SCAN+rVV10's. The slab is periodic in its plane, so two bonded atoms may be printed a cell apart.", "the path's start": "Co49 1.24 0.71 11.99; Co50 0.00 2.84 12.01; Co53 3.70 0.71 11.99; Co54 2.47 2.84 11.99; Co61 -1.23 0.71 12.00; Co62 -2.47 2.84 11.99; Cl65 1.46 1.55 16.05; Cl66 -0.37 2.10 15.45", "the path's end": "Co49 1.23 0.66 12.05; Co50 -0.02 2.87 12.04; Co53 3.73 0.69 12.05; Co54 2.46 2.89 12.05; Co61 -1.24 0.70 12.06; Co62 -2.49 2.85 12.06; Cl65 2.48 1.42 13.87; Cl66 -1.24 2.14 13.89"}, "run_times": ["search for the step's paths with the learned potential PET-OMat and D3(BJ) (66 atoms): 176 s on 16 vCPUs (Intel Xeon).", "starts for a second search with the learned potential PET-OMat and D3(BJ) (66 atoms): 105 s on 8 vCPUs (Intel Xeon).", "searches for saddles and their ends with a learned potential, and not DFT (66 atoms): 4 s on one shared H100.", "r²SCAN+rVV10 relaxation, with the learned potential PET-OMat choosing the steps, 5 runs (64 to 66 atoms): 405 to 831 s each on 16 vCPUs (AMD EPYC, AMD EPYC 9755, Intel Xeon 6975P-C, Intel Xeon Platinum 8488C).", "r²SCAN+rVV10 single point, with a search for lower electronic states, 7 runs (64 to 66 atoms): 353 to 597 s each on 16 vCPUs (AMD EPYC, AMD EPYC 9755, Intel Xeon, Intel Xeon 6975P-C).", "r²SCAN+rVV10 relaxation of a molecule in the DFT code, with the learned potential PET-MAD choosing the steps (2 atoms): 10 s on 8 vCPUs (AMD EPYC).", "r²SCAN+rVV10 single point of a molecule in the DFT code, with a search for lower electronic states (2 atoms): 13 s on 8 vCPUs (AMD EPYC).", "r²SCAN+rVV10 search for saddles and their ends in the DFT code, with the learned potential PET-OMat choosing the steps (66 atoms): 1,133 s on 16 vCPUs (AMD EPYC).", "rev-vdW-DF2 single point, with a search for lower electronic states, 3 runs (64 to 66 atoms): 131 to 240 s each on 16 vCPUs (AMD EPYC, AMD EPYC 9755, Intel Xeon).", "RPBE single point, with a search for lower electronic states, 3 runs (64 to 66 atoms): 105 to 215 s each on 16 vCPUs (AMD EPYC, AMD EPYC 9755, Intel Xeon).", "rev-vdW-DF2 single point of a molecule in the DFT code, with a search for lower electronic states (2 atoms): 9 s on 8 vCPUs (AMD EPYC).", "RPBE single point of a molecule in the DFT code, with a search for lower electronic states (2 atoms): 5 s on 8 vCPUs (AMD EPYC).", "r²SCAN+rVV10 force constants by finite differences in the DFT code, 2 runs (64 to 66 atoms): 466 to 796 s each on 16 vCPUs (AMD EPYC).", "r²SCAN+rVV10 force constants by finite differences in the DFT code (2 atoms): 23 s on 8 vCPUs (AMD EPYC)."]}